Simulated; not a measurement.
{"step": "RuCl4* + SiH3* → RuCl3* + SiH3Cl*", "face": "Ru(0001)", "about": "Part of a network of reactions for the thermal atomic layer deposition of Ru on itself. The slab was cut from the crystal at rev-vdW-DF2's lattice (a = 2.711, c = 4.276 Å), and is 6.4 Å thick, with its lowest 50% of atoms held. In rev-vdW-DF2's tests of this slab with Cl, CO and an adatom, a finer k-mesh than the energies' moved an energy of adsorption by up to 0.01 eV (0.5%), a wider cell (where the site was the same) by 0.01 eV (0.6%), and more held layers by 0.07 eV (3.3%), where the percentages are of those energies' mean size.", "method": "Plane-wave PAW DFT in our DFT code. rev-vdW-DF2 made the structures and vibrations, from starts that learned potentials proposed, and r²SCAN+rVV10, optB88-vdW and RPBE are single points on those structures. optB88-vdW is close kin to rev-vdW-DF2, so their agreement shows little, and RPBE has no dispersion, so it binds large fragments too weakly. A star marks what is adsorbed. Each fragment is alone in its cell on a clean face, where a film that grows is crowded and rough. Energies are electronic, with no zero-point energy unless they say so. The slab is Ru64, with its lowest 32 atoms held, in a cell of 1.02 nm² by 22.5 Å, with a dipole correction. Its k-mesh is 2×2 shifted for structures and 3×3 shifted for energies, which are extrapolated from a Gaussian smearing of 0.2 eV. Each energy had a search for lower electronic states. rev-vdW-DF2's also tested for a magnet, and the other methods have spin only where it found one. Wavenumbers are with the slab held still, so by the reduced mass the stretch of a bond to one of its atoms is too low, by up to about half where that atom is much the lighter. Reactants and products are each at their lowest found, and apart, from runs that aren't among those timed here. For a metal complex that any cycle doses, a whole silane, H2, O2, O3 and N2O, that is only among the forms in which it lands from the gas. Atoms count as bonded within 1.22 times the sum of their covalent radii plus 0.1 Å, and hollows of different stacking aren't told apart.", "search": "The learned potential PET-MAD began 36 scans and 80 guesses with the bonds half made, and refined the lowest, which it also tried at 24 other places. Another learned potential climbed from 32 copies of the lowest tops. DFT tried 1 of the lowest paths, and a lower one may exist. Moves between sites and conformers are taken to be faster than the step. One calculator jumped between all these structures, which is the likely cause of any warning on its trajectory's energy.", "known_errors": ["Against 15 barriers of small molecules on Ru, Rh, Ir and NiAl, derived from measurements (three are those of functionals that match molecular beams, one of them RPBE), the mean absolute error was 0.41 eV (46% of the mean size) in rev-vdW-DF2, 0.50 (55%) in r²SCAN+rVV10, 0.35 (39%) in optB88-vdW and 0.16 (18%) in RPBE. On average rev-vdW-DF2 put the 7 from the gas 0.56 eV (77%) too low, the 5 splittings on the surface 0.29 eV (31%) too low and the 3 recombinations 0.28 eV (22%) too high. In rev-vdW-DF2, 29 differences between them of over 0.2 eV (0.87 on average) were 58% off, and 86% had the right sign. So rev-vdW-DF2 missed our pass mark (0.2 eV and 25%, with differences under 50% off and 85% right in sign). RPBE met it. Trends between faces are barely tested. No measured case had a halogen, a precursor or a large ligand, or was on Mo or a silicide.", "In all 26 whole reactions that were checked against tabulated enthalpies (of metal halides, carbonyls and RuO₄), all four methods put the way from the gaseous precursor to the film too far uphill, by a mean 1.6 to 1.9 eV a molecule (47% to 57% of the mean size). Their spread doesn't show this error, and how it's shared among the steps is unknown.", "A random 162 steps were searched again on PET-MAD alone, about three times as hard and from another seed. In rev-vdW-DF2 its top was over 0.1 eV lower (about 14% of a typical barrier) in 24, and that much higher in 11. Only 10 of the lower ones were converged saddles that lead to the products, and those were at most 0.5 eV lower.", "As a test of the program alone, VASP made r²SCAN+rVV10 single points on the same structures for 1099 steps of smaller fragments without spin. Its barriers differed from our DFT code's by a mean 0.004 eV (0.6% of their mean size), and by at most 0.03."], "outcome": "On the lowest proposed path DFT couldn't converge this step's saddle, so the barrier is only an estimate, which may be too high or too low. The top is no stationary point: DFT relaxed it with its reacting coordinates held where PET-MAD's path was highest, and with springs on any other bond within the adsorbate that was about to part. Its distances from the slab were held too, as a first relaxation slid away from that point or was otherwise unsound. ", "in_rev-vdW-DF2": {"apart": {"RuCl4*": "Ru to 3 Ru; Cl to 1 Ru (×2); Cl to 2 Ru (×2)", "SiH3*": "Si to 3 Ru; H to 1 Ru (×2)", "RuCl3*": "Ru to 3 Ru; Cl to 1 Ru (×2); Cl to 2 Ru"}, "at_the_top": {"bonds_to_the_slab_Å": {"Ru1–Ru(s)": [2.23], "Cl2–Ru(s)": [2.41], "Cl4–Ru(s)": [2.53, 2.57], "Cl5–Ru(s)": [2.44], "Si6–Ru(s)": [2.35, 2.38, 2.9], "H7–Ru(s)": [1.69], "H9–Ru(s)": [1.68]}, "own_bonds_Å": {"Ru1–Cl2": 2.38, "Ru1–Cl4": 2.46, "Ru1–Cl5": 2.37, "Cl3–Si6": 2.11, "Si6–H7": 1.77, "Si6–H8": 1.5, "Si6–H9": 1.77}, "bader_charge_e": -0.78, "bader_charges_e": {"Ru1": 0.55, "Cl2": -0.45, "Cl3": -0.73, "Cl4": -0.43, "Cl5": -0.46, "Si6": 2.02, "H7": -0.34, "H8": -0.62, "H9": -0.32}, "work_function_eV": {"clean": 5.3, "with_it": 5.2}, "d_band_centre_of_the_bonded_atoms_when_clean_eV": -1.46, "largest_move_of_a_slab_atom_Å": 0.11, "structure_Å": "Ru1 0.00 0.00 2.22; Cl2 -1.20 2.04 2.40; Cl3 -3.50 -0.57 3.48; Cl4 2.14 1.20 2.17; Cl5 1.05 -2.12 2.41; Si6 -4.81 -1.22 1.97; H7 -5.49 0.40 1.72; H8 -5.96 -1.82 2.74; H9 -3.86 -2.70 1.73; Ru(s) 0.11 0.06 -0.01; Ru(s) -1.24 2.43 0.02; Ru(s) 2.84 0.10 0.00; Ru(s) 1.51 2.43 0.01; Ru(s) 1.49 -2.30 0.03; Ru(s) -6.66 -2.31 0.02; Ru(s) -3.92 -2.32 0.10; Ru(s) -5.29 0.13 0.07"}}, "notes": ["SiH3Cl* has no energy, as it relaxed to SiCl* + 3 H*.", "Past the top further bonds part, to give RuCl2* + SiHCl* + Cl* + 2 H*, so the path doesn't end at the equation's products, and any backward rate follows only from detailed balance."], "run_times": ["a search for a fragment's poses with the learned potential PET-MAD (69 atoms): 851 s on 16 vCPUs (AMD EPYC).", "a search for a step's saddles with the learned potential PET-MAD (73 atoms): 3,135 s on 16 vCPUs (AMD EPYC).", "rev-vdW-DF2 search for a saddle and its ends in our DFT code, with the learned potential PET-MAD choosing the steps (73 atoms): 5,441 s on 16 vCPUs (AMD EPYC).", "rev-vdW-DF2 relaxation of a slab in our DFT code (64 atoms): 29 s on 16 vCPUs (AMD EPYC).", "rev-vdW-DF2 single point on a slab in our DFT code, with a search for lower electronic states, 3 runs (64 to 73 atoms): 16 to 405 s each on 16 vCPUs (AMD EPYC).", "r²SCAN+rVV10 single point on a slab in our DFT code, with a search for lower electronic states, 2 runs (64 to 73 atoms): 130 to 268 s each on 16 vCPUs (AMD EPYC, Intel Xeon).", "optB88-vdW single point on a slab in our DFT code, with a search for lower electronic states, 2 runs (64 to 73 atoms): 32 to 139 s each on 16 vCPUs (AMD EPYC, Intel Xeon).", "RPBE single point on a slab in our DFT code, with a search for lower electronic states, 2 runs (64 to 73 atoms): 24 to 48 s each on 16 vCPUs (AMD EPYC).", "searches for saddles and their ends with a learned potential, and not DFT (73 atoms): 23 s on one shared H100.", "rev-vdW-DF2 relaxation of a held top in our DFT code, with the learned potential PET-MAD choosing the steps (73 atoms): 79 s on 16 vCPUs (Intel Xeon).", "rev-vdW-DF2 force constants of an adsorbate by finite differences in our DFT code, 2 runs (73 atoms): 417 to 520 s each on 16 vCPUs (Intel Xeon)."]}